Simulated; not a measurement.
{"formula": "Mo5Al", "space_group": "C2/m", "property": "orbital make-up of the electronic states", "method": {"name": "r²SCAN, with Löwdin's projections of the states", "program": "our DFT code", "known_error": "In our tests on 61 crystals, our DFT code and VASP agreed within 0.05 eV on a centre and 1 point on a share nine times in ten, but another choice of orbitals often changes a share by 10 to 60% of itself, and typically moves a centre by 0.1 eV, or by 0.3 for an early metal's d and 0.7 for a metal's p."}, "notes": ["Our DFT code projects the states on free atoms' orbitals, made orthogonal by Löwdin's method, and our own script averages over energy, so counts and shares are approximate.", "A shell's centre is the mean energy of the middle 80% of its filled states, over all its element's atoms, and its marks are the means around their 10% and 90% points. Its count includes its share of the bonds, so a formally empty shell has one too.", "Energies are from the Fermi level, and states are counted down to −17 eV. A shell may have gaps between its marks, so its centre is a mean and needn't be a level. Weight in a distant band can pull a mark far out, and the centre too.", "Densities of states are of both spins, and are converged to about 5%, except beside narrow peaks and in dips. Those at the Fermi level are averaged over about 0.1 eV, so beside a steep edge they take in its tail.", "The rest of the states lies in shells that aren't named, such as most elements' outer s, or in no orbital, as between the atoms. Most metals' empty p shells aren't projected on, so their neighbours' counts and shares take in part of that weight."], "structure": {"cell": {"a": 9.868, "b": 3.148, "c": 6.313, "beta": 108.82}, "sites": [["Mo", "2a", 0, 0, 0], ["Mo", "4i", 0.3251, 0, 0.667], ["Mo", "4i", 0.3323, 0, 0.1612], ["Al", "2c", 0, 0, 0.5]], "relaxed_in": "r²SCAN", "starting_structure": "a calculated one from the Alexandria database"}, "values": {"filled_shells": {"Mo 4d": {"electrons_per_atom": 5.2, "centre_eV": -2.53, "lower_mark_eV": -4.5, "upper_mark_eV": -0.7}, "Al 3p": {"electrons_per_atom": 2.2, "centre_eV": -3.08, "lower_mark_eV": -5.5, "upper_mark_eV": -0.7}}, "states_at_the_fermi_level_per_eV_per_atom": 0.53, "mean_states_per_eV_per_atom_in_ranges_from_the_fermi_level": {"−1.5 to 0 eV": 0.91, "−0.3 to 0 eV": 0.64, "0 to 0.3 eV": 0.46, "0 to 1.5 eV": 0.58}, "shares_at_the_fermi_level_percent": {"Mo 4d": 82, "Al 3p": 6, "the rest": 12}, "states_at_the_fermi_level_per_eV_per_atom_of_its_element": {"Mo 4d": 0.52, "Al 3p": 0.2}}, "ground_state": {"method": "r²SCAN", "program": "our DFT code", "energy_above_hull_meV_per_atom": 89, "magnetic_order": "none"}, "notes_on_the_results": {"notes": ["Within 1.5 eV of the Fermi level the density of states, per eV and atom and averaged over about 0.1 eV, is highest (1.16) at −0.80 eV. Within 1.5 eV of the Fermi level it is lowest (0.40) at +0.30 eV."]}, "run_times": {"this_property": ["Our DFT code, r²SCAN single point with density of states (6 atoms, 864 k-points, 5,324-point k-mesh for the density of states): 29 s on 16 vCPUs (AMD EPYC)."]}}